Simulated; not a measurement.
{"material": "amorphous Si₆₁K₂₈B₁₁ oxide", "family": "silicate glasses and oxynitrides", "design": {"base": "Si", "second": "K", "second_percent": 28, "third": "B", "third_percent": 11, "fourth": null, "fourth_percent": 0, "nitrogen": 0}, "nominal_atomic_percent": {"B": 4.36, "K": 11.09, "O": 60.4, "Si": 24.16}, "method": "One cell of this glass, which learned potentials quenched from the melt and DFT then relaxed. One cell's values scatter about the glass's. Springs kept the hot anions from pairing. So fast a quench leaves more disorder than a real glass has, and the composition may really crystallise or unmix. VASP then calculated the cells in r²SCAN+rVV10 at one k-point, without spin. A cell counts as relaxed if no force is over 0.15 eV/Å. A learned potential proposes how the ions follow a strain or a field, and directions in which it slides are pinned. That can leave one cell's modulus a fifth too high. The moduli are Voigt's averages, an upper bound. Neighbours are counted within 1.32 times the cation's usual distance to its three nearest anions, and their means are over the cations. The mean bond length averages each kind of bond's median. The formation energy is from the elements' crystals and molecules, whose runs had their own cutoff and k-meshes, with no correction. The electrons' responses are plain r²SCAN's. The spectrum is of independent electrons on a finer mesh, with the empty bands raised by HSE06's shift. Tauc's line is fitted where α is 30,000 to 200,000 per cm, and no gap is given where it ends well below the cells' lowest transitions. The index is at 633 nm, from ε∞ in a finite field, with that spectrum's dispersion.", "check_against_measurements": {"summary": "Against measurements on dense films and bulk glasses of oxides and oxynitrides, this method's mean error, and its root-mean-square error in a change, were: density 1% low and 5% (45 cases); Young's modulus 18% low and 21% (29 cases); index 1% high and 3% (34 cases); dielectric constant κ 3% low and 37% (76 cases); Tauc gap 13% low and 23% (31 cases, and 1 with no value). Over amorphous materials of all sorts, they were 1% high and 2% for 50 bond lengths, and 1% high and 13% for 53 coordination numbers. No formation energy or thermal conductivity was compared.", "properties": {"density": {"bar": "met", "least_change_taken_as_resolved": "12%"}, "Young's modulus": {"bar": "missed, with an error in a change of 21% (23% among films), against a bar of 11% and 64% for predicting no change", "least_change_taken_as_resolved": "26%"}, "refractive index": {"bar": "missed, with an error in a change of 4.1% among films, against a bar of 3.5% and 19% for predicting no change", "least_change_taken_as_resolved": "7%"}, "dielectric constant κ": {"bar": "missed, with an error in a change of 37% (45% among films), against a bar of 15% and 90% for predicting no change", "least_change_taken_as_resolved": "57%"}, "Tauc gap": {"bar": "missed, with an error in a change of 23%, against a bar of 9% and 39% for predicting no change", "least_change_taken_as_resolved": "26%"}, "mean bond length": {"bar": "missed, with an error in a change of 2.7% among films, against a bar of 2% and 22% for predicting no change", "least_change_taken_as_resolved": "4%"}, "mean coordination number": {"bar": "missed, with an error in a change of 13% (15% among films), against a bar of 10% and 69% for predicting no change", "least_change_taken_as_resolved": "17%"}}}, "atoms_in_the_cell": {"B": 5, "K": 11, "O": 61, "Si": 24}, "density_g_per_cm3": 2.182, "youngs_modulus_gpa": 39.104, "mean_coordination": 4.55, "mean_bond_length_angstrom": 2.065, "formation_energy_ev_per_atom": -2.803, "static_dielectric_constant": 4.856, "refractive_index": 1.463, "tauc_gap_ev": 6.338, "bulk_modulus_gpa": 27.329, "shear_modulus_gpa": 15.499, "electronic_dielectric_constant": 2.115, "hse06_gap_between_levels_at_gamma_ev": 5.37, "failures": [], "structure_from_the_learned_potential": {"cubic_cell_side_angstrom": 11.846, "positions_angstrom": {"B": [[1.531, 9.804, 4.385], [4.62, 0.003, 10.774], [7.504, 1.429, 7.056], [3.512, 8.461, 5.188], [2.046, 1.811, 6.167]], "K": [[4.837, 2.666, 0.773], [3.802, 11.278, 7.222], [8.535, 10.2, 2.58], [1.453, 5.902, 9.478], [9.971, 5.098, 10.089], [5.915, 4.461, 9.082], [9.02, 4.62, 6.807], [5.351, 2.151, 4.494], [10.001, 9.766, 9.829], [3.248, 4.512, 5.902], [4.462, 10.332, 2.216]], "O": [[7.863, 3.11, 2.539], [11.219, 7.155, 10.971], [0.99, 4.37, 2.854], [3.342, 1.863, 6.097], [1.365, 0.551, 6.179], [1.337, 0.13, 10.33], [11.42, 2.045, 10.843], [5.004, 8.857, 11.005], [1.655, 11.094, 0.824], [1.199, 2.943, 6.272], [9.368, 2.512, 0.539], [3.457, 8.292, 8.86], [11.276, 11.001, 2.258], [0.393, 10.326, 4.916], [0.131, 8.869, 1.032], [8.548, 0.751, 7.745], [8.702, 11.691, 10.987], [6.797, 0.571, 6.164], [0.952, 2.242, 8.713], [10.224, 4.356, 2.887], [2.734, 5.07, 1.039], [5.632, 6.148, 3.876], [9.522, 7.934, 1.046], [8.03, 6.255, 8.846], [1.683, 9.719, 3.03], [11.644, 1.706, 1.637], [2.481, 9.547, 10.952], [11.444, 4.097, 0.582], [4.035, 8.219, 3.932], [2.502, 9.397, 5.277], [8.161, 8.644, 7.547], [3.93, 7.808, 6.283], [6.047, 9.836, 6.147], [3.183, 7.013, 11.175], [5.849, 7.606, 8.09], [7.418, 8.704, 9.948], [10.614, 11.683, 6.396], [6.22, 11.37, 3.82], [6.854, 10.214, 0.322], [11.659, 4.616, 7.952], [9.361, 0.899, 2.629], [5.032, 5.058, 11.538], [5.947, 0.34, 10.692], [6.997, 7.574, 0.37], [8.201, 10.12, 5.241], [11.501, 6.425, 1.764], [8.058, 5.285, 4.068], [7.344, 7.49, 5.423], [3.03, 5.819, 3.554], [7.666, 7.6, 2.866], [3.774, 11.431, 9.816], [8.341, 5.521, 1.443], [4.451, 6.959, 1.626], [10.609, 2.343, 7.231], [3.875, 0.066, 0.121], [3.519, 3.291, 2.926], [10.963, 0.335, 8.913], [7.208, 2.692, 7.186], [3.872, 5.791, 8.006], [11.536, 0.928, 4.175], [7.204, 0.972, 1.053]], "Si": [[11.112, 7.553, 0.627], [4.272, 7.29, 7.822], [8.424, 1.828, 1.667], [2.606, 4.509, 2.583], [6.575, 8.846, 11.311], [3.949, 5.963, 0.355], [7.381, 7.666, 8.65], [7.146, 6.65, 4.079], [0.293, 1.154, 9.701], [10.991, 2.55, 0.425], [3.531, 8.433, 10.476], [8.629, 4.544, 2.723], [10.987, 0.685, 2.694], [0.742, 10.164, 1.735], [6.785, 11.081, 5.249], [7.277, 11.742, 11.578], [7.452, 8.956, 6.14], [2.502, 11.182, 11.18], [10.128, 0.833, 7.589], [11.548, 4.85, 2.036], [8.159, 7.14, 1.372], [4.276, 6.779, 3.213], [0.186, 3.151, 7.543], [0.058, 11.82, 5.448]]}}, "structure_relaxed_by_dft": {"cubic_cell_side_angstrom": 11.754, "positions_angstrom": {"B": [[1.521, 9.683, 4.375], [4.615, 0.015, 10.646], [7.439, 1.462, 6.999], [3.524, 8.378, 5.159], [2.07, 1.798, 6.099]], "K": [[4.728, 2.645, 0.755], [3.778, 11.172, 7.142], [8.482, 10.095, 2.549], [1.423, 5.821, 9.421], [9.874, 4.973, 9.997], [5.895, 4.37, 9.001], [8.968, 4.653, 6.719], [5.405, 2.204, 4.479], [9.981, 9.674, 9.836], [3.315, 4.474, 5.828], [4.403, 10.286, 2.201]], "O": [[7.747, 3.062, 2.58], [11.14, 7.004, 10.895], [0.979, 4.294, 2.864], [3.369, 1.824, 6.035], [1.353, 0.552, 6.146], [1.318, 0.245, 10.352], [11.236, 2.128, 10.68], [4.94, 8.809, 10.897], [1.705, 10.996, 0.868], [1.237, 2.948, 6.183], [9.239, 2.539, 0.553], [3.398, 8.223, 8.756], [11.189, 10.887, 2.236], [0.387, 10.224, 4.896], [0.141, 8.785, 0.972], [8.474, 0.806, 7.73], [8.699, 11.605, 10.995], [6.758, 0.565, 6.13], [0.97, 2.277, 8.626], [10.138, 4.267, 2.905], [2.703, 5.014, 1.03], [5.57, 6.053, 3.848], [9.433, 7.863, 1.02], [7.989, 6.194, 8.79], [1.662, 9.557, 3.021], [11.542, 1.667, 1.556], [2.42, 9.51, 10.813], [11.341, 4.095, 0.584], [4.067, 8.189, 3.898], [2.497, 9.294, 5.274], [8.111, 8.598, 7.502], [3.937, 7.661, 6.215], [5.975, 9.766, 6.086], [3.118, 6.97, 11.088], [5.805, 7.545, 8.054], [7.382, 8.651, 9.889], [10.493, 11.59, 6.319], [6.181, 11.308, 3.755], [6.789, 10.131, 0.343], [11.565, 4.631, 7.823], [9.276, 0.882, 2.61], [4.999, 5.022, 11.423], [5.951, 0.303, 10.537], [6.9, 7.483, 0.364], [8.14, 10.038, 5.186], [11.398, 6.385, 1.829], [8.004, 5.237, 4.079], [7.262, 7.414, 5.417], [2.96, 5.824, 3.526], [7.584, 7.536, 2.853], [3.726, 11.391, 9.706], [8.271, 5.447, 1.446], [4.415, 6.918, 1.597], [10.55, 2.336, 7.131], [3.894, 0.079, 0.107], [3.535, 3.297, 2.958], [10.913, 0.334, 8.821], [7.142, 2.733, 7.077], [3.838, 5.694, 7.99], [11.472, 0.927, 4.121], [7.086, 0.969, 1.048]], "Si": [[11.024, 7.457, 0.63], [4.238, 7.191, 7.771], [8.314, 1.809, 1.671], [2.583, 4.481, 2.586], [6.504, 8.774, 11.23], [3.907, 5.918, 0.338], [7.342, 7.608, 8.599], [7.074, 6.584, 4.07], [0.286, 1.206, 9.62], [10.859, 2.559, 0.396], [3.466, 8.381, 10.37], [8.548, 4.479, 2.736], [10.902, 0.67, 2.649], [0.752, 10.051, 1.725], [6.729, 11.008, 5.19], [7.235, 11.645, 11.502], [7.386, 8.892, 6.101], [2.496, 11.135, 11.104], [10.049, 0.84, 7.519], [11.45, 4.8, 2.059], [8.074, 7.064, 1.358], [4.239, 6.738, 3.181], [0.207, 3.166, 7.435], [0.054, 11.725, 5.401]]}}, "run_times": ["melt and quench on the learned potential PET-MAD-S 1.6 (with VASP's single points, to correct its pressure), 6 runs (97 to 103 atoms): 5,951 to 6,383 s each on 4 vCPUs (AMD EPYC).", "r²SCAN+rVV10 relaxation in VASP, 6 runs (97 to 103 atoms): 486 to 3,406 s each on 16 vCPUs (AMD EPYC).", "r²SCAN response to a field in VASP, 4 runs (97 to 103 atoms): 703 to 2,268 s each on 16 vCPUs (AMD EPYC, Intel Xeon).", "r²SCAN+rVV10 force constants in VASP, 4 runs (97 to 103 atoms): 462 to 1,414 s each on 16 vCPUs (AMD EPYC, Intel Xeon).", "r²SCAN+rVV10 elastic constants in VASP, 5 runs (97 to 103 atoms): 838 to 2,429 s each on 16 vCPUs (AMD EPYC, Intel Xeon).", "HSE06 levels in VASP, 4 runs (97 to 103 atoms): 167 to 294 s each on 16 vCPUs (AMD EPYC, Intel Xeon).", "r²SCAN optical spectrum in VASP, 4 runs (97 to 103 atoms): 600 to 1,291 s each on 16 vCPUs (AMD EPYC, Intel Xeon).", "r²SCAN response to a field in VASP (again, by damped steps, as the Born charges had missed their sum rule) (103 atoms): 3,022 s on 16 vCPUs (AMD EPYC).", "r²SCAN+rVV10 elastic constants in VASP, with no result: 1,372 s on 16 vCPUs (AMD EPYC)."]}